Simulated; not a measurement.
{"formula": "TiSnSe3", "space_group": "P2_1/m", "property": "orbital make-up of the electronic states", "method": {"name": "r²SCAN+rVV10, with Löwdin's projections of the states", "program": "our DFT code", "known_error": "In our tests on 61 crystals, our DFT code and VASP agreed within 0.05 eV on a centre and 1 point on a share nine times in ten, but another choice of orbitals often changes a share by 10 to 60% of itself, and typically moves a centre by 0.1 eV, or by 0.3 for an early metal's d and 0.7 for a metal's p."}, "notes": ["Our DFT code projects the states on free atoms' orbitals, made orthogonal by Löwdin's method, and our own script averages over energy, so counts and shares are approximate.", "A shell's centre is the mean energy of the middle 80% of its filled states, over all its element's atoms, and its marks are the means around their 10% and 90% points. Its count includes its share of the bonds, so a formally empty shell has one too.", "Energies are from the Fermi level, and states are counted down to −17 eV. A shell may have gaps between its marks, so its centre is a mean and needn't be a level. Weight in a distant band can pull a mark far out, and the centre too.", "Densities of states are of both spins, and are converged to about 5%, except beside narrow peaks and in dips. Those at the Fermi level are averaged over about 0.1 eV, so beside a steep edge they take in its tail.", "The rest of the states lies in shells that aren't named, such as most elements' outer s, or in no orbital, as between the atoms. Most metals' empty p shells aren't projected on, so their neighbours' counts and shares take in part of that weight.", "These states are calculated without spin–orbit coupling, which would split Se 4p and Sn 5p."], "values": {"filled_shells": {"Ti 3d": {"electrons_per_atom": 2.6, "centre_eV": -2.97, "lower_mark_eV": -7.1, "upper_mark_eV": -0.8}, "Sn 5s": {"electrons_per_atom": 1.8, "centre_eV": -6.26, "lower_mark_eV": -10.4, "upper_mark_eV": -1.0}, "Sn 5p": {"electrons_per_atom": 1.8, "centre_eV": null, "lower_mark_eV": null, "upper_mark_eV": -1.6}, "Se 4p": {"electrons_per_atom": 4.5, "centre_eV": -3.4, "lower_mark_eV": -5.8, "upper_mark_eV": -1.6}}, "states_at_the_fermi_level_per_eV_per_atom": 0.23, "mean_states_per_eV_per_atom_in_ranges_from_the_fermi_level": {"−1.5 to 0 eV": 0.3, "−0.3 to 0 eV": 0.11, "0 to 0.3 eV": 0.6, "0 to 1.5 eV": 0.8}, "shares_at_the_fermi_level_percent": {"Ti 3d": 73, "Se 4p": 17, "Sn 5s": 3, "Sn 5p": 3, "the rest": 4}, "states_at_the_fermi_level_per_eV_per_atom_of_its_element": {"Ti 3d": 0.84, "Sn 5s": 0.034, "Sn 5p": 0.033, "Se 4p": 0.064}}, "structure": {"cell": {"a": 7.116, "b": 3.721, "c": 9.228, "beta": 91.84}, "sites": [["Ti", "2e", 0.0683, 0.25, 0.1747], ["Sn", "2e", 0.4419, 0.25, 0.7952], ["Se", "2e", 0.0755, 0.25, 0.6765], ["Se", "2e", 0.3603, 0.25, 0.3457], ["Se", "2e", 0.7824, 0.25, 0.9893]], "relaxed_in": "r²SCAN+rVV10", "starting_structure": "a calculated one from the Alexandria database"}, "ground_state": {"method": "r²SCAN+rVV10", "program": "our DFT code", "energy_above_hull_meV_per_atom": 81, "magnetic_order": "none", "kind_of_order_is_decided_in_this_method": false}, "notes_on_the_results": {"notes": ["Part of Sn 5p lies far down, among the s bands, which pull its lower mark down to −13.7 eV, and can pull its centre too, which comes out at −5.28 eV, so neither is given as a value.", "Within 1.5 eV of the Fermi level the density of states, per eV and atom and averaged over about 0.1 eV, is highest (1.64) at +0.70 eV. It stays above half of that from +0.48 to +1.08 eV. Within 1.5 eV of the Fermi level it is lowest (0.077) at −0.25 eV.", "The remaining notes are on the crystal's structure and ground state.", "Another structure of this formula, one from Alexandria in space group Pnma, lies 66 meV per atom below the crystal."]}, "run_times": {"this_property": ["Our DFT code, r²SCAN+rVV10 single point with density of states (10 atoms, 200 k-points, 1,134-point k-mesh for the density of states): 63 s on 16 vCPUs (Intel Xeon)."]}}